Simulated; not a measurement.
{"formula": "TiNb3", "space_group": "Fm-3m", "property": "relaxed structure and formation energy", "method": {"name": "r²SCAN", "program": "dft", "known_error": "On alloys and other crystals with few anions or none in our tests, it missed measured formation enthalpies by 0.05 eV per atom and volumes by 1.5% on average. Its competing phases and elements may have used any of our builds. Put on one zero, their energies agreed within 0.13 meV per atom in nine of ten, but about one magnetic run in fifty ended in another state."}, "notes": ["A learned potential took the relaxation's first steps, and DFT finished it. No distortion of lower symmetry was looked for, except any that an order of spins or orbitals brings, so the crystal may be unstable against one.", "The hull is built from a list of measured and predicted phases of these elements, in the same method. Most of those were relaxed by a learned potential and then loosely by DFT, which in a few left the potential's cell as it was.", "In our tests the cohesive energies of 22 transition metals missed by 0.4 eV per atom on average, and a compound carries its elements' errors in proportion.", "The states at the Fermi level are averaged over about 0.1 eV.", "A label such as Nb1 counts that element's sites, in the structure's order.", "The formation energy is relative to ω-Ti (lower in r²SCAN than its usual form) and bcc Nb.", "Our list of phases has no other structure of this formula, so none was compared.", "r²SCAN can give a metal moments that are too large, or that the real one lacks, and can choose the wrong order."], "values": {"formation_energy_eV_per_atom": 0.043, "energy_above_hull_meV_per_atom": 43, "cohesive_energy_eV_per_atom": 5.95, "band_gap_eV": 0.0, "states_at_fermi_level_per_eV_per_atom": 1.44, "unenhanced_sommerfeld_coefficient_mJ_per_K2_per_mol_of_atoms": 3.39, "density_g_per_cm3": 7.6, "volume_Å3_per_atom": 17.84, "magnetic_order": "ferromagnetic", "kind_of_order_is_decided_in_this_method": true, "net_moment_μB_per_formula_unit": 1.31, "dimensions_of_bonding": 3, "is_polar": false, "nearest_neighbours_Å": {"Nb–Nb": 2.85, "Ti–Nb": 2.85}, "neighbours": {"Ti": "14 Nb (8 at 2.85 and 6 at 3.29 Å)", "Nb1": "8 Nb at 2.85 Å and 6 Ti at 3.29 Å", "Nb2": "10 Nb (4 at 2.85 and 6 at 3.29 Å) and 4 Ti at 2.85 Å"}, "lowest_mixture_of_other_formulas": [{"formula": "Nb", "share_of_atoms": 0.75}, {"formula": "Ti", "share_of_atoms": 0.25}], "energy_above_that_mixture_meV_per_atom": 43}, "measured": ["Measured on Ti0.25Nb0.75 (alloy, Im-3m): Sommerfeld coefficient 10.4 mJ/(K²·mol of atoms) (normal state, low-temperature specific heat).", "Measured on Ti0.25Nb0.75 (alloy, Im-3m): Sommerfeld coefficient 10.22 mJ/(K²·mol of atoms) (normal state, low-temperature specific heat).", "Measured on Ti0.25Nb0.75 (alloy, Im-3m): Sommerfeld coefficient 10.4 mJ/(K²·mol of atoms) (low-temperature specific heat)."], "structure": {"cell": {"a": 6.584}, "sites": [["Ti", "4a", 0, 0, 0], ["Nb", "4b", 0.5, 0.5, 0.5], ["Nb", "8c", 0.25, 0.25, 0.25]], "relaxed_in": "r²SCAN", "before_relaxation": {"source": "a calculated one from the Open Quantum Materials Database", "space_group": "Fm-3m", "cell": {"a": 6.588}, "sites": [["Ti", "4a", 0, 0, 0], ["Nb", "4b", 0.5, 0.5, 0.5], ["Nb", "8c", 0.25, 0.25, 0.25]]}}, "notes_on_the_results": {"notes": ["The relaxed crystal is itself among the listed phases, one from OQMD."]}, "run_times": {"relaxation_and_ground_state": ["r²SCAN single point, 7 runs: from 6 s (4 atoms, 5×5×5 k-mesh, spin-polarised) to 27 s (8 atoms, 256 k-points, spin-polarised, light settings) on 4 vCPUs (Intel Xeon), summing to 95 s.", "r²SCAN single point, 2 runs (spin-polarised): 24 s (8 atoms, 2,048 k-points) and 58 s (16 atoms, 1,024 k-points) on 16 vCPUs (AMD EPYC).", "r²SCAN relaxation (4 atoms, 8×8×8 k-mesh, spin-polarised, 4 steps): 13 s on 4 vCPUs (Intel Xeon).", "r²SCAN relaxation, 6 runs (spin-polarised): from 9 s (4 atoms, 14×14×14 k-mesh, 5 steps) to 85 s (16 atoms, 1,024 k-points, 5 steps) on 16 vCPUs (AMD EPYC), summing to 2.9 min.", "r²SCAN single point, 2 runs (spin-polarised, light settings): 55 s (8 atoms, 216 k-points) and 3.6 min (16 atoms, 128 k-points) on 4 vCPUs (Intel Xeon).", "r²SCAN single point with band energies (4 atoms, 16×16×16 k-mesh, bands at 108 k-points, spin-polarised): 21 s on 4 vCPUs (Intel Xeon).", "Together these used 95 vCPU-minutes."]}}